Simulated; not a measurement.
{"formula": "Ca2GaBiSb", "space_group": "Pmmn", "property": "Bader charges", "method": {"name": "r²SCAN+rVV10, with Bader's analysis of the density", "program": "our DFT code", "known_error": "In our tests on over 100 crystals, our DFT code's and VASP's mean charges of an element differed by 0.01 e in the median, and by about 0.3 e at most, in perchlorates, where our DFT code's match a calculation with all the electrons."}, "notes": ["A Bader charge is not an oxidation state: in a salt it's usually smaller, and in an alloy it also counts how the atoms share the space.", "Our own script averages the atoms' charges, and gives any maximum of the density on a bond between two like atoms of a non-metal or metalloid to those atoms.", "Electrons between the atoms, as in an electride, count as an atom's unless the density has a maximum there.", "The values leave out spin–orbit coupling."], "caution": "The crystal's structure or ground state is in some doubt; see the notes after the results.", "values": {"mean_charges_e": {"Ca": 1.39, "Ga": -0.54, "Bi": -0.81, "Sb": -1.43}, "mean_basin_volumes_Å3": {"Ca": 15.4, "Ga": 26.4, "Bi": 40.2, "Sb": 44.9}}, "structure": {"origin_choice": 2, "cell": {"a": 4.472, "b": 8.762, "c": 7.262}, "sites": [["Ca", "4e", 0.25, 0.5268, 0.2432], ["Ga", "2a", 0.25, 0.25, 0.5721], ["Bi", "2b", 0.25, 0.75, 0.6541], ["Sb", "2a", 0.25, 0.25, 0.9372]], "relaxed_in": "r²SCAN+rVV10", "starting_structure": "a calculated one from the Alexandria database"}, "ground_state": {"method": "r²SCAN+rVV10", "program": "our DFT code", "energy_above_hull_meV_per_atom": 99, "magnetic_order": "antiferromagnetic"}, "notes_on_the_results": {"notes": ["The remaining notes are on the crystal's structure and ground state.", "Only some starts reach its moments, and DFT often gives such a metal moments that the real one lacks, so this one's may not be real."]}, "run_times": {"this_property": ["Our DFT code, r²SCAN+rVV10 single point with Bader charges, 2 runs (20 atoms, 160 k-points, spin-polarised): 2.6 to 3.2 min each on 16 vCPUs (AMD EPYC)."]}}